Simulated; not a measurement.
{"formula": "MgFe6As4", "space_group": "P-6m2", "property": "magnetic moments under pressure", "method": {"name": "r²SCAN, from cells of slightly less and more volume with the shape and atoms relaxed, at 0 K", "program": "dft", "known_error": "In our tests of r²SCAN on three strongly magnetic metals, the net moment's fall with pressure was within 12% of the measured one in two of them, but three times too small in YFe₂, and in 29 crystals whose d ln m/d ln V was 1 or more, another meta-GGA found no magnetic order in half, and typically differed by a factor of two in the rest."}, "notes": ["The remaining notes are on the crystal's structure and ground state.", "r²SCAN puts the magnetic metals Cr, Fe and Co too low in energy beside many of their compounds, so one that has been made can seem unstable, most of all where that element is among its competing phases.", "A non-collinear magnetic order, of which none was calculated, may be lower.", "r²SCAN can give a metal moments that are too large, or that the real one lacks, and can choose the wrong order."], "caution": "The crystal's structure or ground state is in some doubt; see the notes after the results.", "values": {"log_moment_slope_with_log_volume": 1.16, "hydrostatic_bulk_modulus_GPa": 98.5}, "structure": {"cell": {"a": 7.233, "c": 3.465}, "sites": [["Mg", "1a", 0, 0, 0], ["Fe", "3j", 0.5353, 0.4647, 0], ["Fe", "3k", 0.1994, 0.8006, 0.5], ["As", "1c", "1/3", "2/3", 0], ["As", "3k", 0.8224, 0.1776, 0.5]], "relaxed_in": "r²SCAN", "starting_structure": "a calculated one from the Alexandria database"}, "ground_state": {"method": "r²SCAN", "program": "dft", "energy_above_hull_meV_per_atom": 104, "magnetic_order": "ferrimagnetic"}, "notes_on_the_results": {"notes": ["With 2% less and more volume (steps of 0.02 in ln V), and the shape and atoms relaxed, in the same magnetic order, the pressure changes by +2.06 and −1.88 GPa, which is a bulk modulus of 98.5 GPa. Each 1% of volume changes a by 0.30% and c by 0.41%.", "The integral of the spin density's size, which is 1.55 μB per atom, changes by −2.37% when squeezed and by +2.25% when stretched, so d ln m/d ln V is 1.16. The net moment changes by −0.020 and +0.026 μB per formula unit.", "The remaining notes are on the crystal's structure and ground state.", "In its magnetic order, a distortion strains the crystal by up to 1.4% and shifts atoms by up to 0.10 Å, which is averaged out in the structure that is given."]}, "run_times": {"this_property": ["r²SCAN relaxation in a fixed cell, 6 runs (11 atoms, 576 k-points, spin-polarised): from 52 s (2 steps) to 3.2 min (5 steps) on 16 vCPUs (Intel Xeon), summing to 11 min."]}}